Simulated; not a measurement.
{"formula": "Ba3LaPu2O9", "space_group": "P3m1", "property": "Bader charges", "method": {"name": "r²SCAN+U (U = 1 eV on Pu), with Bader's analysis of the density", "program": "our DFT code", "known_error": "In our tests on over 100 crystals, our DFT code's and VASP's mean charges of an element differed by 0.01 e in the median, and by about 0.3 e at most, in perchlorates, where our DFT code's match a calculation with all the electrons."}, "notes": ["Sites are numbered by element in the order of the structure's list, and are given only where an element's atoms differ by 0.05 e or more.", "A Bader charge is not an oxidation state: in a salt it's usually smaller, and in an alloy it also counts how the atoms share the space.", "Our own script averages the atoms' charges, and gives any maximum of the density on a bond between two like atoms of a non-metal or metalloid to those atoms.", "The values leave out spin–orbit coupling.", "The remaining notes are on the crystal's structure and ground state.", "r²SCAN+U can choose the wrong magnetic order, or give one to a crystal that really has none.", "With a U, an order of the f orbitals can distort a crystal far more than it really does."], "caution": "The crystal's structure or ground state is in some doubt; see the notes after the results.", "structure": {"cell": {"a": 6.288, "c": 7.787}, "sites": [["Ba", "1a", 0, 0, 0], ["Ba", "1b", "1/3", "2/3", 0.3396], ["Ba", "1c", "2/3", "1/3", 0.6581], ["La", "1a", 0, 0, 0.5231], ["Pu", "1b", "1/3", "2/3", 0.8675], ["Pu", "1c", "2/3", "1/3", 0.1883], ["O", "3d", 0.1703, 0.8297, 0.7203], ["O", "3d", 0.4905, 0.5095, 0.0375], ["O", "3d", 0.8199, 0.1801, 0.3667]], "relaxed_in": "r²SCAN+U (U = 1 eV on Pu)", "starting_structure": "a calculated one from the Alexandria database"}, "values": {"mean_charges_e": {"Ba": 1.59, "La": 2.08, "Pu": 2.48, "O": -1.31}, "charges_of_unlike_sites_e": {"Pu1": 2.56, "Pu2": 2.4, "O1": -1.3, "O2": -1.29, "O3": -1.35}, "mean_basin_volumes_Å3": {"Ba": 25.9, "La": 17.6, "Pu": 15.1, "O": 15.7}}, "ground_state": {"method": "r²SCAN+U", "program": "our DFT code", "energy_above_hull_meV_per_atom": 61, "magnetic_order": "antiferromagnetic"}, "notes_on_the_results": {"notes": ["The remaining notes are on the crystal's structure and ground state.", "The crystal's relaxation began in space group P-3m1 with 15 atoms in the primitive cell, and didn't keep that symmetry.", "The ground state's moments on plutonium are the spins alone, without the orbital moments that spin–orbit coupling brings. The real moments on plutonium, and their order, may be quite different, or they may vanish."]}, "run_times": {"this_property": ["Our DFT code, r²SCAN+U single point with Bader charges (30 atoms, 72 k-points, spin-polarised): 47 s on 16 vCPUs (Intel Xeon)."]}}